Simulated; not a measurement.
{"formula": "CsF", "space_group": "Fm-3m", "property": "the gap in a hybrid made for molecules, with unscreened exchange at long range", "method": {"name": "a long-range corrected hybrid, starting from the crystal as relaxed in r²SCAN", "program": "dft", "settings": {"hybrid": "CAM-B3LYP"}, "run_in": "CAM-B3LYP", "as_run": ["The DFT code calculated the crystal as relaxed in r²SCAN, with no atom moved, in CAM-B3LYP, which has 19% exact exchange at short range and 65% at long range, with parameters fitted to molecules."], "in_general": "CAM-B3LYP (Yanai et al., 2004) and LC-ωPBE (Vydrov and Scuseria, 2006) lack a crystal's screening. Spin–orbit coupling and zero-point motion are left out. Allowing for those, in our tests CAM-B3LYP's gaps were 1 to 3 eV too wide in semiconductors and main-group oxides, and LC-ωPBE's 4 to 5, reaching 5 and 7 with partly filled d shells. CAM-B3LYP was within about 1 eV in alkali halides and alkaline-earth fluorides. The DFT code gives the levels and the moments. Our own scripts find the band edges, taking levels between the k-mesh's points from a like hybrid of shorter range."}, "notes": ["The DFT code calculated the crystal as relaxed in r²SCAN, with no atom moved, in CAM-B3LYP, which has 19% exact exchange at short range and 65% at long range, with parameters fitted to molecules."], "structure": {"cell": {"a": 6.012}, "sites": [["Cs", "4a", 0, 0, 0], ["F", "4b", 0.5, 0.5, 0.5]], "relaxed_in": "r²SCAN", "starting_structure": "a measured one from the Crystallography Open Database"}, "values": {"band_gap_by_CAM-B3LYP_in_eV": 10.33}, "notes_on_the_results": {"notes": ["Band gap (CAM-B3LYP): 10.33 eV, indirect, from X to Γ. The least direct gap is 10.74 eV, at X. r²SCAN's own gap is 6.14 eV, and its least direct gap is 6.23 eV."]}, "run_times": {"this_calculation": ["CAM-B3LYP single point (2 atoms, 5×5×5 k-mesh): 9 s on 16 vCPUs (Intel Xeon).", "The DFT code, double-range-separated hybrid single point with band energies (2 atoms, 5×5×5 k-mesh, bands at 2 k-points): 4 s on 16 vCPUs (AMD EPYC).", "Together these used 3.5 vCPU-minutes."]}}